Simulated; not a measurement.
{"formula": "CdInPS", "space_group": "R3m", "property": "relaxed structure and formation energy", "method": {"name": "r²SCAN+rVV10", "program": "dft", "known_error": "On compounds with a large volume per atom in our tests, it missed measured formation enthalpies by 0.06 eV per atom and volumes by 1.7% on average. Its competing phases and elements may have used any of our builds. Put on one zero, their energies agreed within 0.13 meV per atom in nine of ten, but about one magnetic run in fifty ended in another state."}, "notes": ["A learned potential took the relaxation's first steps, and DFT finished it. No distortion of lower symmetry was looked for, except any that an order of spins or orbitals brings, so the crystal may be unstable against one.", "The hull is built from a list of measured and predicted phases of these elements, in the same method. Most of those were relaxed by a learned potential and then loosely by DFT, which in a few left the potential's cell as it was.", "Our list of phases has no other structure of this formula, so none was compared.", "The gap in r²SCAN+rVV10 is typically 20 to 30% too narrow, by our tests."], "structure": {"cell": {"a": 4.148, "c": 20.371}, "sites": [["Cd", "3a", 0, 0, 0], ["In", "3a", 0, 0, 0.4966], ["P", "3a", 0, 0, 0.1242], ["S", "3a", 0, 0, 0.6208]], "relaxed_in": "r²SCAN+rVV10", "before_relaxation": {"source": "a calculated one, made by putting other elements into a structure from the Materials Project or the Crystallography Open Database and relaxing it with the learned potential PET-OMat", "space_group": "R3m", "cell": {"a": 4.206, "c": 20.635}, "sites": [["Cd", "3a", 0, 0, 0], ["In", "3a", 0, 0, 0.4963], ["P", "3a", 0, 0, 0.1241], ["S", "3a", 0, 0, 0.6206]]}}, "values": {"formation_energy_eV_per_atom": -0.558, "energy_above_hull_meV_per_atom": 12, "cohesive_energy_eV_per_atom": 3.21, "band_gap_eV": 1.14, "gap_is_direct": true, "least_direct_gap_eV": 1.14, "density_g_per_cm3": 4.76, "volume_Å3_per_atom": 25.29, "magnetic_order": "none", "dimensions_of_bonding": 3, "is_polar": true, "nearest_neighbours_Å": {"In–P": 2.52, "Cd–P": 2.53, "In–S": 2.53}, "neighbours": {"Cd": "1 P at 2.53 Å and 3 S at 2.57 Å [CdPS₃ tetrahedron]", "In": "3 P at 2.52 Å and 1 S at 2.53 Å [InP₃S tetrahedron]", "P": "3 In at 2.52 Å and 1 Cd at 2.53 Å", "S": "1 In at 2.53 Å and 3 Cd at 2.57 Å"}, "lowest_mixture_of_other_formulas": [{"formula": "CdS", "space_group": "P6_3mc", "share_of_atoms": 0.5, "formation_energy_eV_per_atom": -0.786, "structure_is_from": "the Materials Project"}, {"formula": "InP", "space_group": "F-43m", "share_of_atoms": 0.5, "formation_energy_eV_per_atom": -0.353, "structure_is_from": "the Materials Project"}], "energy_above_that_mixture_meV_per_atom": 12}, "notes_on_the_results": {"notes": ["Through its 1 P and 3 S, Cd shares corners with 6 Cd (Cd–S–Cd 108°) and 6 In. Through its 3 P and 1 S, In shares corners with 6 Cd and 6 In (In–P–In 111°).", "The formation energy is relative to hcp Cd, fcc In, black P (measured enthalpies usually start from red P or else from white P, which lies higher) and orthorhombic S₈.", "No moments survive from a start with parallel spins.", "The band gap is direct, at Γ."]}, "run_times": {"relaxation_and_ground_state": ["r²SCAN+rVV10 single point, 2 runs (4 atoms): 9 s (392 k-points) and 10 s (108 k-points, spin-polarised) on 4 vCPUs (AMD EPYC).", "r²SCAN+rVV10 relaxation (4 atoms, 108 k-points, 5 steps): 10 s on 4 vCPUs (AMD EPYC).", "r²SCAN+rVV10 single point with band energies, 2 runs (4 atoms, 108 k-points): 5 s (bands at 3 k-points) and 10 s (bands at 68 k-points) on 4 vCPUs (AMD EPYC).", "Together these used 2.9 vCPU-minutes."]}}